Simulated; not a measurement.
{"formula": "C8H8O3", "space_group": "Cc", "property": "relaxed structure and formation energy", "method": {"name": "r²SCAN+rVV10", "program": "dft", "known_error": "On molecular and organic crystals with hydrogen in our tests, none with a Hubbard U, it put 14 formation energies 0.1 eV per atom below their measured enthalpies, and made volumes 5% too small, on average. Its competing phases and elements may have used any of our builds. Put on one zero, their energies agreed within 0.13 meV per atom in nine of ten, but about one magnetic run in fifty ended in another state."}, "notes": ["The hull is built from a list of measured and predicted phases of these elements, in the same method. Most of those were relaxed by a learned potential and then loosely by DFT, which in a few left the potential's cell as it was.", "The formation energy leaves out zero-point energy, which matters with so much hydrogen.", "The cohesive energy is relative to free atoms, and not to free molecules.", "An organic compound can lie far above the hull and still keep, since its bonds change only over high barriers.", "The groups are judged by their atoms' distances, and leave out bonds to metals.", "A label such as C1 counts that element's sites, in the structure's order.", "The formation energy is relative to graphite, H₂ molecules and O₂ molecules.", "Our list of phases has no other structure of this formula, so none was compared.", "In a crystal of molecules, the gap in r²SCAN+rVV10 was typically 35 to 45% narrower than by G₀W₀ in our tests."], "structure": {"cell": {"a": 16.994, "b": 7.012, "c": 5.984, "beta": 105.63}, "sites": [["C", "4a", 0, 0.1687, 0], ["C", "4a", 0.0142, 0.3292, 0.4357], ["C", "4a", 0.0752, 0.1768, 0.1609], ["C", "4a", 0.0833, 0.2556, 0.3809], ["C", "4a", 0.1635, 0.2503, 0.5499], ["C", "4a", 0.2403, 0.3152, 0.9329], ["C", "4a", 0.431, 0.2602, 0.5571], ["C", "4a", 0.4384, 0.1787, 0.7757], ["H", "4a", 0.0201, 0.3916, 0.6048], ["H", "4a", 0.1289, 0.1205, 0.1193], ["H", "4a", 0.2276, 0.3775, 0.0854], ["H", "4a", 0.2578, 0.1661, 0.965], ["H", "4a", 0.2886, 0.3944, 0.885], ["H", "4a", 0.3139, 0.2296, 0.4549], ["H", "4a", 0.3847, 0.1213, 0.8171], ["H", "4a", 0.4929, 0.3933, 0.3299], ["O", "4a", 0.1645, 0.329, 0.7535], ["O", "4a", 0.2244, 0.1762, 0.5134], ["O", "4a", 0.3593, 0.2723, 0.3944]], "relaxed_in": "r²SCAN+rVV10", "before_relaxation": {"source": "a measured one from the Crystallography Open Database", "space_group": "Cc", "cell": {"a": 17.517, "b": 7.26, "c": 6.224, "beta": 107.61}, "sites": [["C", "4a", 0, 0.1733, 0], ["C", "4a", 0.021, 0.3272, 0.4231], ["C", "4a", 0.0743, 0.1768, 0.1603], ["C", "4a", 0.0863, 0.2504, 0.3704], ["C", "4a", 0.1668, 0.2445, 0.5349], ["C", "4a", 0.2452, 0.3102, 0.9103], ["C", "4a", 0.4355, 0.2552, 0.5599], ["C", "4a", 0.445, 0.1787, 0.7669], ["H", "4a", 0.0284, 0.3824, 0.5627], ["H", "4a", 0.1179, 0.1274, 0.1242], ["H", "4a", 0.2402, 0.3703, 0.0427], ["H", "4a", 0.26, 0.1838, 0.9445], ["H", "4a", 0.2857, 0.3709, 0.8611], ["H", "4a", 0.3293, 0.1993, 0.4338], ["H", "4a", 0.4011, 0.131, 0.8031], ["H", "4a", 0.4932, 0.3751, 0.3571], ["O", "4a", 0.1701, 0.3186, 0.7348], ["O", "4a", 0.2251, 0.1806, 0.4976], ["O", "4a", 0.3617, 0.2618, 0.3946]]}}, "values": {"formation_energy_eV_per_atom": -0.349, "energy_above_hull_meV_per_atom": 190, "cohesive_energy_eV_per_atom": 5.03, "band_gap_eV": 3.43, "gap_is_direct": true, "least_direct_gap_eV": 3.43, "density_g_per_cm3": 1.47, "volume_Å3_per_atom": 9.03, "magnetic_order": "none", "covalent_groups_of_non_metals_per_formula_unit": {"C8H8O3": 1}, "dimensions_of_bonding": 0, "is_polar": true, "nearest_neighbours_Å": {"H–O": 0.98, "C–H": 1.08, "C–O": 1.23, "C–C": 1.38}, "neighbours": {"C1, C2, C3 and C8": "1 H at 1.08 Å and 2 C at 1.38 to 1.40 Å (C–C–C 120 to 121°)", "C4": "3 C (2 at 1.40 and 1 at 1.46 Å)", "C5": "2 O at 1.23 and 1.33 Å and 1 C at 1.46 Å", "C6": "3 H at 1.09 Å and 1 O at 1.44 Å", "C7": "1 O at 1.34 Å and 2 C at 1.40 Å", "H1, H2, H3, H4, H5, H7 and H8": "1 C at 1.08 to 1.09 Å", "H6": "1 O at 0.98 Å, facing 1 O at 1.69 Å (O–H···O 169°)", "O1": "2 C at 1.33 and 1.44 Å (116° apart)", "O2": "1 C at 1.23 Å", "O3": "1 H at 0.98 Å and 1 C at 1.34 Å"}, "lowest_mixture_of_other_formulas": [{"formula": "H2O", "space_group": "R-3", "share_of_atoms": 0.474, "formation_energy_eV_per_atom": -1.067, "structure_is_from": "the Materials Project"}, {"formula": "C", "share_of_atoms": 0.395}, {"formula": "CH4", "space_group": "I-43m", "share_of_atoms": 0.132, "formation_energy_eV_per_atom": -0.258, "structure_is_from": "the Materials Project"}], "energy_above_that_mixture_meV_per_atom": 190}, "measured": ["Measured at 298 K: a = 17.517 Å, b = 7.260 Å, c = 6.224 Å and β = 107.61° (Gelbrich et al., Crystal growth & design, 2013; COD 4507505). The relaxed volume is 9.0% smaller. In the measured cell, the relaxed fractional coordinates put every atom but H within 0.11 Å of its measured place, and every H within 0.33 Å. A measured place of H is often rough, above all where it was found with X-rays, which hardly see H and put it too near the atom that it is bonded to.", "Measured: volume 9.93 Å³/atom (298 K, diffraction)."], "notes_on_the_results": {"notes": ["DFT reaches this structure both by itself and after a learned potential has taken the relaxation's first steps. No distortion of lower symmetry was looked for, except any that an order of spins or orbitals brings, so the crystal may be unstable against one.", "Its volume ends 9% smaller than in the measured structure from which it began. The calculation leaves out thermal and zero-point expansion.", "The strongest bonds, judged by their lengths, form separate C₈H₈O₃ groups, and the shortest contact between those is H–O at 1.69 Å. Between atoms other than H it is O–O at 2.66 Å.", "No moments survive from a start with parallel spins.", "The band gap is direct, at Γ. The valence bands are as high at a point near k = (0.81, 0, −0.22), to within 0.01 eV. Here k is in the reciprocal axes of the conventional cell."]}, "run_times": {"relaxation_and_ground_state": ["The learned potential PET-MAD, first guess at the structure, which DFT may not use (38 atoms): 26 s on 4 vCPUs (AMD EPYC).", "r²SCAN+rVV10 single point, 2 runs (38 atoms, 24 k-points, spin-polarised): 11 to 18 s each on 16 vCPUs (Intel Xeon).", "r²SCAN+rVV10 relaxation, 4 runs (38 atoms): from 19 s (16 k-points, 9 steps) to 28 s (120 k-points, 2 steps) on 16 vCPUs (Intel Xeon), summing to 88 s.", "r²SCAN+rVV10 single point with band energies, 2 runs (38 atoms, 32 k-points): 17 s (bands at 16 k-points) and 22 s (bands at 68 k-points) on 16 vCPUs (Intel Xeon).", "Together these used 43 vCPU-minutes."]}}